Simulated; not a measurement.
{"formula": "MgHfAgAu", "space_group": "F-43m", "property": "optical response and colour of a metal", "method": {"name": "r²SCAN", "program": "dft", "known_error": "In our tests on 21 metals, its reflectance near 633 nm missed the measured one by 4 percentage points in the median, but by 19 to 28 in copper, TiN and AuAl₂, and in an earlier test by 38 in VN."}, "notes": ["The spectrum is that of independent particles, without local fields or spin–orbit coupling. The free electrons' damping isn't calculated, but taken as 0.1 eV. The transitions between bands are smeared by 0.1 eV, and their lifetimes, which would smooth peaks and dips, are left out.", "A reflectance is a flat surface's at normal incidence, and the colour is that of its mirror reflection in daylight. They and ε are means over polarisations. The film is free-standing and has that mean ε, and the sunlight is AM1.5G. The sphere is far smaller than the wavelength, and a value for a range is a mean over photon energy.", "r²SCAN puts the filled d bands of Ag and Au too high, so any transitions from them begin too low, in a true metal by some tenths of an eV.", "The lowest plasmon is taken as the first energy at which ε₁ rises through zero with an ε₂ under 2, or under 5 if that zero is sharp. The strongest peak of energy loss can lie far higher. Over 8 eV ε₁ often grazes zero, so the plasmon can be many eV wide, and another zero could have counted. Its energy hasn't been tested against measurement."], "values": {"unscreened_plasma_energy_of_free_electrons_eV": 4.84, "lowest_plasmon_eV": 12.17, "interband_onset_eV": null, "reflectance_percent": {"450 nm": 36, "550 nm": 41, "633 nm": 53, "650 nm": 55}, "permittivity_at_633_nm": {"ε1": -4.2, "ε2": 9.8}, "interband_ε2": {"0.5 eV": 39, "0.75 eV": 48, "1 eV": 36, "1.25 eV": 29, "1.5 eV": 16, "2 eV": 9.1, "3 eV": 8.6, "5 eV": 7.1}, "plasmonic_quality_−ε1/ε2_at_633_nm": 0.42, "colour_CIELAB": {"L*": 72, "a*": 2, "b*": 7, "C*": 8}, "sunlight_absorbed_by_an_opaque_piece_percent": 42, "daylight_through_a_10_nm_film_percent": 41, "absorption_of_a_small_sphere_in_water_um2_per_um3": {"400 to 700 nm": 24, "700 to 1350 nm": 6.0}, "mean_interband_ε2_from_800_to_2500_nm": 35}, "structure": {"cell": {"a": 6.651}, "sites": [["Mg", "4a", 0, 0, 0], ["Hf", "4b", 0.5, 0.5, 0.5], ["Ag", "4c", 0.25, 0.25, 0.25], ["Au", "4d", 0.75, 0.75, 0.75]], "relaxed_in": "r²SCAN", "starting_structure": "a calculated one from the Alexandria database"}, "ground_state": {"method": "r²SCAN", "program": "dft", "energy_above_hull_meV_per_atom": 47, "magnetic_order": "none"}, "notes_on_the_results": {"notes": ["The mean ε₁ first rises through zero at 2.21 eV, but with an ε₂ of 9.5 that is too damped to count as a plasmon. The lowest zero that is sharp, or has little loss, is the plasmon at 12.17 eV.", "Up to 8 eV, the mean ε₂ of the transitions between bands has local peaks of 51 at 0.7 eV, 11 at 4.4 eV and 8.7 at 6.8 eV. It is already over 1 at 0.3 eV, the lowest energy that is looked at, so no onset is given. A clear window, in which it stays under 1 just above the plasmon, is looked for only where the plasmon lies under 5 eV.", "Between 0.5 and 5 eV, a small sphere of it in water absorbs with its most prominent peak at 3.28 eV, where its cross-section for each volume is 29 μm² per μm³ and ε is 2.3 + 8.0i. By 5 eV that cross-section has risen further, to 65. The sphere's plasmon needs ε₁ near −3.5 and a small ε₂."]}, "run_times": {"this_property": ["r²SCAN single point with independent-particle optics (4 atoms, 9×9×9 k-mesh, 66 bands, k·p interpolation between the k-points): 28 s on 4 vCPUs (AMD EPYC)."]}}